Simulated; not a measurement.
{"formula": "Ce2VZnAs2O2", "space_group": "P-4m2", "property": "electric field gradients and quadrupole couplings", "method": {"name": "r²SCAN", "program": "dft", "known_error": "In our tests on 74 crystals, none a known magnet or with a U, 83 quadrupole couplings lay typically 10% from the measured ones, but small ones can be far off, and in four salts with nearly degenerate d orbitals Fe's Mössbauer splittings were mostly 1.6 to 3 times too large."}, "notes": ["The gradients are for atoms at rest. Vzz is the tensor's principal value of largest size. A coupling is the size of eQVzz/h, for the isotope's tabulated quadrupole moment Q (Stone, IAEA, INDC(NDS)-0833, 2021). A site's number counts its element's sites in the structure's order.", "Spin–orbit coupling is left out, which can move the gradients at and beside Ce. In our tests it moved some heavy elements' by next to nothing, and Bi's in Bi₂Se₃ by over half.", "The gradients are those of the magnetic state, whose order, uneven filling of the orbitals or slight distortion can give a site a gradient or an asymmetry that the structure's symmetry forbids. Where it makes a site's atoms differ, the largest is given. An NQR line leaves out the hyperfine field of that order, which would split it.", "The remaining notes are on the crystal's structure and ground state.", "r²SCAN leaves the 4f electron of trivalent Ce at the Fermi level, which can make an insulator a metal. A partly filled 4f shell has several states in r²SCAN, and a calculation can end in one that is up to 0.1 eV per atom above the lowest.", "r²SCAN can give a metal moments that are too large, or that the real one lacks, and can choose the wrong order."], "caution": "Some of these results are doubtful; see the notes after them.", "structure": {"cell": {"a": 4.026, "c": 8.99}, "sites": [["Ce", "2g", 0, 0.5, 0.3657], ["V", "1a", 0, 0, 0], ["Zn", "1b", 0.5, 0.5, 0], ["As", "2g", 0, 0.5, 0.8251], ["O", "1c", 0.5, 0.5, 0.5], ["O", "1d", 0, 0, 0.5]], "relaxed_in": "r²SCAN", "starting_structure": "a calculated one from the Open Quantum Materials Database"}, "values": {"sites": {"Ce": {"Vzz_1e21_V_per_m2": null}, "V": {"Vzz_1e21_V_per_m2": 0.38, "asymmetry": 0.0, "isotope": "51V", "quadrupole_coupling_size_MHz": 0.484, "highest_NQR_line_MHz": 0.104}, "Zn": {"Vzz_1e21_V_per_m2": 2.53, "asymmetry": 0.0, "isotope": "67Zn", "quadrupole_coupling_size_MHz": 7.48, "highest_NQR_line_MHz": 2.24}, "As": {"Vzz_1e21_V_per_m2": -8.16, "asymmetry": 0.94, "Vzz_axis": "at right angles to c", "isotope": "75As", "quadrupole_coupling_size_MHz": 61.4, "highest_NQR_line_MHz": 34.9}, "O1": {"Vzz_1e21_V_per_m2": 0.45, "asymmetry": 0.0, "isotope": "17O", "quadrupole_coupling_size_MHz": 0.281, "highest_NQR_line_MHz": 0.084}, "O2": {"Vzz_1e21_V_per_m2": 0.47, "asymmetry": 0.0, "isotope": "17O", "quadrupole_coupling_size_MHz": 0.289, "highest_NQR_line_MHz": 0.087}}}, "ground_state": {"method": "r²SCAN", "program": "dft", "energy_above_hull_meV_per_atom": 39, "magnetic_order": "ferromagnetic", "kind_of_order_is_decided_in_this_method": false}, "notes_on_the_results": {"notes": ["In 10²¹ V/m², Vzz comes out as −4.09 (asymmetry 0.01) at Ce. That isn't given as a value, since the f shell may be partly filled, and this calculation can't be relied on for which of its orbitals are filled.", "By Löwdin's projections, As's p orbital along the axis of Vzz holds 1.42 electrons, and the two across it 1.39 each on average. These counts move charge from anions to cations, so they compare only between sites with like neighbours, and to about 0.03 electron. In our tests an imbalance of under 0.2 electron followed the gradient poorly.", "At V, Zn, O1 and O2, a coarser mesh of k-points may change the gradient by up to a quarter, or by 0.04 × 10²¹ V/m² where it is small.", "Where the asymmetry is near 1, Vzz's sign and axis say little.", "The remaining notes are on the crystal's structure and ground state.", "The magnetic order is undecided, since the lowest states are too close to rank with confidence."]}, "run_times": {"this_property": ["r²SCAN single point with electric field gradients, 2 runs (8 atoms, spin-polarised): 2.0 min (1,210 k-points) and 7.2 min (2,700 k-points) on 16 vCPUs (Intel Xeon).", "r²SCAN single point (8 atoms, 576 k-points, spin-polarised): 5.0 min on 4 vCPUs (Intel Xeon).", "Together these used 2.8 vCPU-hours."]}}